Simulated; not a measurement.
{"step": "SiFI* → SiI* + F*", "face": "tetragonal MoSi₂(112)", "about": "Part of a network of reactions for the thermal atomic layer deposition of MoSi2 on itself. The slab was cut from the crystal at rev-vdW-DF2's lattice (a = 3.215, c = 7.867 Å), and is 8.3 Å thick, with its lowest 57% of atoms held and Si outermost. In rev-vdW-DF2 it had the lowest surface energy of 19 endings of 9 low-index faces that aren't polar, each in its smallest cell, at chemical potentials midway between those of the film's equilibria with its two neighbouring solids. In rev-vdW-DF2's tests of this slab with Cl, CO and an adatom, a finer k-mesh than the energies' moved an energy of adsorption by up to 0.02 eV (1.8%), a wider cell (where the site was the same) by 0.03 eV (2.3%), and more held layers by 0.09 eV (7.4%), where the percentages are of those energies' mean size. Its outer atoms shift off their symmetric places, in patterns that lie within 0.02 eV a cell of one another. The film is taken to be this form of the crystal, though it may grow in another, or be amorphous.", "method": "Plane-wave PAW DFT in our DFT code. rev-vdW-DF2 made the structures and vibrations, from starts that learned potentials proposed, and r²SCAN+rVV10, optB88-vdW and RPBE are single points on those structures. optB88-vdW is close kin to rev-vdW-DF2, so their agreement shows little, and RPBE has no dispersion, so it binds large fragments too weakly. A star marks what is adsorbed. Each fragment is alone in its cell on a clean face, where a film that grows is crowded and rough. Energies are electronic, with no zero-point energy unless they say so. The slab is Mo24Si60, with its lowest 48 atoms held, in a cell of 1.24 nm² by 25 Å, with a dipole correction. Its k-mesh is 2×2 shifted for structures and 3×3 for energies, which are extrapolated from a Gaussian smearing of 0.2 eV. Each energy had a search for lower electronic states. rev-vdW-DF2's also tested for a magnet, and the other methods have spin only where it found one. Wavenumbers are with the slab held still, so by the reduced mass the stretch of a bond to one of its atoms is too low, by up to about half where that atom is much the lighter. Reactants and products are each at their lowest found, and apart, from runs that aren't among those timed here. Atoms count as bonded within 1.22 times the sum of their covalent radii plus 0.1 Å, and hollows of different stacking aren't told apart.", "search": "The learned potential PET-MAD began 18 scans and 40 guesses with the bonds half made, and refined the lowest, which it also tried at 24 other places. Another learned potential climbed from 32 copies of the lowest tops. DFT tried 1 of the lowest paths, and a lower one may exist. Moves between sites and conformers are taken to be faster than the step. One calculator jumped between all these structures, which is the likely cause of any warning on its trajectory's energy.", "known_errors": ["Against 15 barriers of small molecules on Ru, Rh, Ir and NiAl, derived from measurements (three are those of functionals that match molecular beams, one of them RPBE), the mean absolute error was 0.41 eV (46% of the mean size) in rev-vdW-DF2, 0.50 (55%) in r²SCAN+rVV10, 0.35 (39%) in optB88-vdW and 0.16 (18%) in RPBE. On average rev-vdW-DF2 put the 7 from the gas 0.56 eV (77%) too low, the 5 splittings on the surface 0.29 eV (31%) too low and the 3 recombinations 0.28 eV (22%) too high. In rev-vdW-DF2, 29 differences between them of over 0.2 eV (0.87 on average) were 58% off, and 86% had the right sign. So rev-vdW-DF2 missed our pass mark (0.2 eV and 25%, with differences under 50% off and 85% right in sign). RPBE met it. Trends between faces are barely tested. No measured case had a halogen, a precursor or a large ligand, or was on Mo or a silicide.", "A random 162 steps were searched again on PET-MAD alone, about three times as hard and from another seed. In rev-vdW-DF2 its top was over 0.1 eV lower (about 14% of a typical barrier) in 24, and that much higher in 11. Only 10 of the lower ones were converged saddles that lead to the products, and those were at most 0.5 eV lower.", "As a test of the program alone, VASP made r²SCAN+rVV10 single points on the same structures for 1099 steps of smaller fragments without spin. Its barriers differed from our DFT code's by a mean 0.004 eV (0.6% of their mean size), and by at most 0.03."], "outcome": "In DFT a rough band between a minimum of the reactants and one of the products showed no saddle above both, so the top is the highest minimum on it.", "top_above_the_reactants_eV": {"rev-vdW-DF2": 0.7, "r²SCAN+rVV10": 0.76, "optB88-vdW": 0.77, "RPBE": 0.82, "range": "0.12 eV, 16% of their mean size (0.07 eV without RPBE)"}, "reaction_energy_eV": {"rev-vdW-DF2": -0.31, "r²SCAN+rVV10": -0.34, "optB88-vdW": -0.22, "RPBE": -0.39, "range": "0.17 eV, 54% of their mean size (0.12 eV without RPBE)", "signs": "agree"}, "rates": {"about": "By transition-state theory, at kT/h over the highest in free energy of the top and the two sides, with no tunnelling, diffusion or count of equivalent paths. Where two fragments meet, a constant is per site, and is to be multiplied by both coverages. The adsorbate's atoms vibrate harmonically on a rigid slab, with imaginary modes and those under 50 cm⁻¹ raised to that, which understates the entropy of what is loosely bound.", "°C": [200, 300, 400], "forward": {"rev-vdW-DF2_zero_point_change_to_the_top_eV": -0.02, "rev-vdW-DF2_prefactor_over_the_top_at_300_°C_per_s": "1.6e+13", "log10_rate_constant_per_s": {"rev-vdW-DF2": [5.8, 7.2, 8.2], "r²SCAN+rVV10": [5.2, 6.7, 7.7], "optB88-vdW": [5.1, 6.6, 7.7], "RPBE": [4.5, 6.1, 7.3], "range": [1.3, 1.1, 0.9], "range_without_RPBE": [0.7, 0.6, 0.5]}}, "backward": {"rev-vdW-DF2_zero_point_change_to_the_top_eV": 0.0, "rev-vdW-DF2_prefactor_over_the_top_at_300_°C_per_s": "1.3e+13", "log10_rate_constant_per_s": {"rev-vdW-DF2": [2.3, 4.3, 5.6], "r²SCAN+rVV10": [1.3, 3.4, 4.9], "optB88-vdW": [2.5, 4.4, 5.8], "RPBE": [0.1, 2.4, 4.1], "range": [2.4, 2.0, 1.7], "range_without_RPBE": [1.2, 1.0, 0.9]}}}, "in_rev-vdW-DF2": {"apart": {"SiFI*": "Si to 1 Mo and 1 Si", "F*": "F to 1 Si", "SiI*": "Si to 1 Mo and 4 Si"}, "along_the_path": {"before": {"eV_against_the_top_on_the_structures_mesh": 0.0, "parting_F1–Si2_Å": 1.69, "bonded": "Si to 1 Mo and 3 Si"}, "top": {"eV_against_the_top_on_the_structures_mesh": 0.0, "parting_F1–Si2_Å": 1.69, "bonded": "Si to 1 Mo and 3 Si"}, "after": {"eV_against_the_top_on_the_structures_mesh": -1.01, "parting_F1–Si2_Å": 3.25, "bonded": "F to 1 Si; Si to 2 Mo and 4 Si"}}, "at_the_top": {"bonds_to_the_slab_Å": {"Si2–Si(s)": [2.56, 2.59, 2.69], "Si2–Mo(s)": [2.64]}, "own_bonds_Å": {"F1–Si2": 1.69, "Si2–I3": 2.54}, "bader_charge_e": -0.29, "bader_charges_e": {"F1": -0.87, "Si2": 0.99, "I3": -0.41}, "work_function_eV": {"clean": 4.58, "with_it": 4.83}, "d_band_centre_of_the_bonded_atoms_when_clean_eV": -0.28, "largest_move_of_a_slab_atom_Å": 1.06, "wavenumbers_cm-1": "24 39 83 111 150 202 234 351 651", "structure_Å": "F1 0.00 0.00 1.87; Si2 1.27 -0.19 0.77; I3 2.98 -0.47 2.64; Si(s) 2.08 -0.73 -1.73; Mo(s) 1.28 1.68 -1.09; Si(s) 0.39 -2.28 -0.41; Si(s) -0.90 0.74 -0.30"}}, "doubts": ["Some of these results are doubtful; see the notes after them."], "notes_on_the_results": {"doubts": ["SiI* moves distant atoms of the slab by up to 0.43 Å, so its energy may include a change of the face itself.", "The top moves distant atoms of the slab by up to 0.52 Å, so its energy may include a change of the face itself."]}, "run_times": ["a search for a fragment's poses with the learned potential PET-MAD (87 atoms): 637 s on 16 vCPUs (AMD EPYC).", "a search for a step's saddles with the learned potential PET-MAD (87 atoms): 1,708 s on 16 vCPUs (AMD EPYC).", "rev-vdW-DF2 search for a saddle and its ends in our DFT code, with the learned potential PET-MAD choosing the steps (87 atoms): 893 s on 16 vCPUs (AMD EPYC).", "rev-vdW-DF2 relaxation of a slab in our DFT code (84 atoms): 23 s on 16 vCPUs (AMD EPYC).", "rev-vdW-DF2 single point on a slab in our DFT code, with a search for lower electronic states, 3 runs (84 to 87 atoms): 16 to 186 s each on 16 vCPUs (AMD EPYC).", "r²SCAN+rVV10 single point on a slab in our DFT code, with a search for lower electronic states, 2 runs (84 to 87 atoms): 92 to 128 s each on 16 vCPUs (AMD EPYC).", "optB88-vdW single point on a slab in our DFT code, with a search for lower electronic states, 2 runs (84 to 87 atoms): 29 to 44 s each on 16 vCPUs (AMD EPYC).", "RPBE single point on a slab in our DFT code, with a search for lower electronic states, 2 runs (84 to 87 atoms): 40 to 41 s each on 16 vCPUs (AMD EPYC).", "searches for saddles and their ends with a learned potential, and not DFT (87 atoms): 20 s on one shared H100.", "rev-vdW-DF2 force constants of an adsorbate by finite differences in our DFT code (87 atoms): 283 s on 16 vCPUs (AMD EPYC)."]}